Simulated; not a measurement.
{"formula": "Mn2CuSb3", "space_group": "P-4m2", "property": "relaxed structure and formation energy", "method": {"name": "r²SCAN", "program": "dft", "known_error": "On magnetic metals in our tests, it missed measured formation enthalpies by 0.08 eV per atom and volumes by 2% on average. Its competing phases and elements may have used any of our builds. Put on one zero, their energies agreed within 0.13 meV per atom in nine of ten, but about one magnetic run in fifty ended in another state."}, "notes": ["A learned potential took the relaxation's first steps, and DFT finished it. No distortion of lower symmetry was looked for, except any that an order of spins or orbitals brings, so the crystal may be unstable against one.", "The values with spin–orbit coupling rest on a further run, with no atom moved and the spins started along c. All the others leave it out.", "The hull is built from a list of measured and predicted phases of these elements, in the same method. Most of those were relaxed by a learned potential and then loosely by DFT, which in a few left the potential's cell as it was.", "In our tests the cohesive energies of 22 transition metals missed by 0.4 eV per atom on average, and a compound carries its elements' errors in proportion.", "The states at the Fermi level are averaged over about 0.1 eV.", "A label such as Sb1 counts that element's sites, in the structure's order.", "The formation energy is relative to antiferromagnetic δ-Mn (lower in r²SCAN than its usual form), fcc Cu and rhombohedral Sb.", "Our list of phases has no other structure of this formula, so none was compared.", "r²SCAN can give a metal moments that are too large, or that the real one lacks, and can choose the wrong order.", "r²SCAN's large moments on Mn made several metals' volumes over 5% too large in our tests."], "structure": {"cell": {"a": 3.834, "c": 7.865}, "sites": [["Mn", "2g", 0, 0.5, 0.2608], ["Cu", "1a", 0, 0, 0], ["Sb", "1b", 0.5, 0.5, 0], ["Sb", "2g", 0, 0.5, 0.6273]], "relaxed_in": "r²SCAN", "before_relaxation": {"source": "a calculated one from the Alexandria database", "space_group": "P-4m2", "cell": {"a": 3.806, "c": 7.803}, "sites": [["Mn", "2g", 0, 0.5, 0.2608], ["Cu", "1a", 0, 0, 0], ["Sb", "1b", 0.5, 0.5, 0], ["Sb", "2g", 0, 0.5, 0.6273]]}}, "values": {"formation_energy_eV_per_atom": 0.005, "energy_above_hull_meV_per_atom": 161, "cohesive_energy_eV_per_atom": 2.99, "band_gap_eV": 0.0, "states_at_fermi_level_per_eV_per_atom": 0.52, "unenhanced_sommerfeld_coefficient_mJ_per_K2_per_mol_of_atoms": 1.22, "density_g_per_cm3": 7.74, "volume_Å3_per_atom": 19.27, "magnetic_order": "antiferromagnetic", "kind_of_order_is_decided_in_this_method": true, "net_moment_μB_per_formula_unit": 0.0, "formation_energy_with_spin_orbit_eV_per_atom": 0.008, "band_gap_with_spin_orbit_eV": 0.0, "states_at_fermi_level_with_spin_orbit_per_eV_per_atom": 0.51, "dimensions_of_bonding": 3, "is_polar": false, "nearest_neighbours_Å": {"Cu–Sb": 2.71, "Mn–Cu": 2.81, "Mn–Sb": 2.81}, "neighbours": {"Mn": "2 Cu at 2.81 Å and 7 Sb (2 at 2.81, 4 at 2.85 and 1 at 2.88 Å)", "Cu": "4 Sb at 2.71 Å and 4 Mn at 2.81 Å", "Sb1": "4 Cu at 2.71 Å and 4 Mn at 2.81 Å", "Sb2": "5 Mn (4 at 2.85 and 1 at 2.88 Å) and 4 Sb at 3.37 Å"}, "shortest_distances_of_other_pairs_Å": {"Mn–Mn": 3.83, "Cu–Cu": 3.83}, "lowest_mixture_of_other_formulas": [{"formula": "MnSb", "space_group": "P6_3/mmc", "share_of_atoms": 0.667, "formation_energy_eV_per_atom": -0.235, "structure_is_from": "the Materials Project"}, {"formula": "Cu", "share_of_atoms": 0.167}, {"formula": "Sb", "share_of_atoms": 0.167}], "energy_above_that_mixture_meV_per_atom": 161}, "run_times": {"relaxation_and_ground_state": ["The learned potential PET-OMat, first guess at the structure, which DFT may not use (6 atoms): 9 s on 4 vCPUs (AMD EPYC).", "r²SCAN single point, 11 runs (spin-polarised): from 9 s (6 atoms, 72 k-points) to 62 s (6 atoms, 784 k-points) on 4 vCPUs (Intel Xeon), summing to 6.6 min.", "r²SCAN single point, 3 runs (spin-polarised): from 10 s (12 atoms, 392 k-points) to 36 s (24 atoms, 96 k-points, light settings) on 16 vCPUs, summing to 64 s.", "r²SCAN relaxation, 4 runs (spin-polarised): from 9 s (6 atoms, 294 k-points, 5 steps) to 34 s (6 atoms, 784 k-points, 4 steps) on 16 vCPUs, summing to 72 s.", "r²SCAN single point with band energies (6 atoms, 784 k-points, bands at 304 k-points, spin-polarised): 20 s on 16 vCPUs (AMD EPYC).", "r²SCAN single point with density of states (6 atoms, 216 k-points, 1,728-point k-mesh for the density of states, spin-polarised): 21 s on 16 vCPUs (Intel Xeon).", "r²SCAN+SOC single point with density of states (6 atoms, 216 k-points, 1,728-point k-mesh for the density of states): 41 s on 16 vCPUs (Intel Xeon).", "Together these used 85 vCPU-minutes."]}}